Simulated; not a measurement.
{"formula": "NH3", "space_group": "P2_13", "property": "effective masses", "method": {"name": "r²SCAN+rVV10 without spin–orbit coupling or phonons, as the bare bands' conductivity masses, averaged over each edge's carriers at 300 K", "program": "The DFT code and BoltzTraP2 26.3.1"}, "notes": ["The distance to the next band is the least at one k-point, among the states within 0.1 eV of the edge.", "A density-of-states mass gives the effective density of states at 300 K, and can lie under the conductivity mass where a band isn't parabolic.", "The remaining notes are on the crystal's structure and ground state.", "One of its competing phases is an azide, and r²SCAN makes azides too stable beside N₂. So an azide can seem stable though the real one would release energy by giving off N₂.", "In a crystal of molecules, the gap in r²SCAN+rVV10 was typically 35 to 45% narrower than by G₀W₀ in our tests."], "caution": "Some of these results are doubtful; see the notes after them.", "values": {"electron_mass_mₑ": 0.51, "electron_density_of_states_mass_mₑ": 0.5, "effective_density_of_conduction_states_at_300_K_per_cm3": 9e+18, "conduction_bottom_at": "Γ", "distance_to_the_next_conduction_band_eV": 2.58, "hole_mass_mₑ": 5.8, "hole_density_of_states_mass_mₑ": 5.0, "effective_density_of_valence_states_at_300_K_per_cm3": 2.8e+20, "valence_top_at": "Γ", "distance_to_the_next_valence_band_eV": 0.14}, "structure": {"cell": {"a": 4.889}, "sites": [["N", "4a", 0.0338, 0.0338, 0.0338], ["H", "12b", 0.0218, 0.3595, 0.3664]], "relaxed_in": "r²SCAN+rVV10", "starting_structure": "a calculated one from the Materials Project"}, "ground_state": {"method": "r²SCAN+rVV10", "program": "dft", "energy_above_hull_meV_per_atom": 0, "magnetic_order": "none"}, "notes_on_the_results": {"on_the_method": {"known_error": "We have no test on crystals of molecules or on bands as narrow as its holes', whose masses depend strongly on the functional, and whose real carriers often hop as small polarons."}}, "run_times": {"this_property": ["r²SCAN+rVV10 single point with band energies, 3 runs (16 atoms, 5×5×5 k-mesh): from 3 s (bands at 35 k-points) to 10 s (bands at 53 k-points) on 4 vCPUs, summing to 20 s.", "r²SCAN+rVV10 single point with band energies, 2 runs (16 atoms, 5×5×5 k-mesh, bands at 320 k-points): 6 to 7 s each on 16 vCPUs (Intel Xeon).", "BoltzTraP2, band interpolation and Boltzmann transport (16 atoms, 5 bands, 100 irreducible k-points): 7 s on 4 vCPUs (AMD EPYC).", "Together these used 5.3 vCPU-minutes."]}}